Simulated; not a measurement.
{"formula": "BaTiO3", "space_group": "R3m", "property": "point defect", "of": {"defect": "interstitial Ni"}, "method": {"name": "DD-RSH-CAM supercell at one k-point, with the atoms relaxed from where r²SCAN left them after a search in PBEsol, and corrected for its size, with r²SCAN's changes of energy in a larger supercell of 130 atoms", "program": "VASP 6.6.1, with our DFT code for the band gap and the permittivities, and pydefect 0.10.1 for the correction", "known_error": "Only four levels of V to Ni in semiconductors were checked, which were 0.5 eV from measured ones on average and up to 1.2; those tests had no larger supercell and no relaxation in the hybrid. This method failed a later check on impurities of many sorts, though it would have passed without the cases in Ge. It missed 6 of 24 measured levels, and we allowed at most a fifth. With each missed one put at a band edge, it was off by 19% of the gap on average, and a guess of mid-gap by 28%. That leaves out 82 more, which it hadn't settled or hadn't been run for. Of the 17 in hosts other than Ge it missed 3, and was off by 14%, against that guess's 25%."}, "notes": ["Charges from +4 to 0 were calculated, in a supercell of 60 atoms whose images lie 9.8 Å apart. There, at one mean-value k-point, away from Γ, VASP relaxed 30 defect structures with PBEsol, and then, with r²SCAN, the best at each charge that the defect held. A relaxation stops, often at its first step in the second functional, once it is predicted to gain under 4 meV more in the first or 8 meV in the second, and that gain is counted. One that runs out of steps may have up to 50 meV left. The size correction (after Kumagai and Oba) uses a static permittivity of 24 to 46 by axis.", "Only its likeliest places were calculated, so a lower one may have been missed. Only the nearest neighbours are listed, so longer bonds may be left out.", "The remaining notes are on the crystal's structure and ground state.", "The gap in r²SCAN is typically 20 to 30% too narrow, by our tests."], "caution": "Some of these results are doubtful; see the notes after them.", "structure": {"cell": {"a": 5.68, "c": 6.994}, "sites": [["Ba", "3a", 0, 0, 0], ["Ti", "3a", 0, 0, 0.4865], ["O", "9b", 0.1635, 0.8365, 0.3496]], "relaxed_in": "r²SCAN", "starting_structure": "a measured one from the Crystallography Open Database"}, "values": {"host_band_gap_eV": 5.22, "stable_charges": [4, 3, 2, 1, 0], "further_charges_may_be_stable": true, "transition_levels": [{"charges": "+4/+3", "above_valence_band_eV": 0.48, "below_conduction_band_eV": 4.74}, {"charges": "+3/+2", "above_valence_band_eV": 1.3, "below_conduction_band_eV": 3.93}, {"charges": "+2/+1", "above_valence_band_eV": 3.44, "below_conduction_band_eV": 1.78}, {"charges": "+1/0", "above_valence_band_eV": 3.62, "below_conduction_band_eV": 1.6}], "capture_of_a_carrier": {"charge_before": 1, "captures": "hole", "zero_phonon_line_eV": 3.44, "relaxation_energy_eV": 1.62, "mean_phonon_energy_meV": 64, "huang_rhys_factor": 25.1, "classical_barrier_to_nonradiative_capture_eV": 0.51, "emission_peak_if_radiative_eV": 1.82, "emission_width_at_300_K_eV": 0.83}}, "ground_state": {"method": "r²SCAN", "program": "our DFT code", "energy_above_hull_meV_per_atom": 0, "magnetic_order": "none"}, "notes_on_the_results": {"notes": ["VASP then relaxed the perfect cell and six of the defect's structures in DD-RSH-CAM, on the same lattice. The perfect cell's atoms moved by up to 0.03 Å, which gained 0.18 eV, and the defect's structures were given the same moves beforehand. The valence-band top is the perfect cell's highest level, moved by r²SCAN's step from its k-point to the true top. The gap of 5.22 eV is DD-RSH-CAM's by our DFT code on r²SCAN's structure, plus the 0.26 eV by which relaxing widened it at the cell's k-point. DD-RSH-CAM's share of exact exchange falls from 100% at short range to 19% at long range, which is the inverse of the crystal's electronic permittivity, and is half way between at 0.3 Å. Where a band edge is made of d levels whose shell isn't full, DD-RSH-CAM's gap can be far too wide: by 1 to 3 eV in the monoxides from MnO to NiO (Liu et al., 2020, J. Phys.: Condens. Matter 32, 015502). In our tests it is 0.7 eV too wide in TiO₂, whose shell is empty, and in LiCoO₂, whose cobalt has no moment, it is 6.5 eV where HSE06 gives 4.2.", "With r²SCAN, VASP also relaxed the states that are stable or nearly so in a larger supercell, of 130 atoms whose images lie 12.7 Å apart, and corrected them likewise. That changed their energies by +0.23 eV at +4, +0.12 eV at +3, 0.00 eV at +2, −0.09 eV at +1 and −0.13 eV at 0. DD-RSH-CAM wasn't run in that cell, and its energies at those charges are given the same changes. A still larger cell might move a level by up to as much again, either way.", "As the Fermi level rises through the gap, the defect's charge goes from +4 to +3, then +2, then +1, then 0. (+4/+3) lies 0.48 eV above the valence-band top and 4.74 eV below the conduction-band bottom. (+3/+2) lies 1.30 eV above the valence-band top and 3.93 eV below the conduction-band bottom. (+2/+1) lies 3.44 eV above the valence-band top and 1.78 eV below the conduction-band bottom. (+1/0) lies 3.62 eV above the valence-band top and 1.60 eV below the conduction-band bottom. No negative state was found to be stable in the gap.", "Counting from the valence-band top, the study from r²SCAN's energies, in HSE06's gap of 4.0 eV, has (+4/+3) at 0.56 eV; (+3/+2) at 1.01 eV; (+2/+1) at 2.82 eV; (+1/0) at 3.82 eV. That puts (+4/+3) 3.40 eV, (+3/+2) 2.95 eV, (+2/+1) 1.14 eV and (+1/0) 0.14 eV below HSE06's conduction-band bottom.", "At a charge of +2, it has 4 O at 1.87 Å. At a charge of +1, with one unpaired electron and 84% of the atoms' spin on one Ni, it has 4 O at 2.02 Å. At a charge of +3, with one unpaired electron and 82% of the atoms' spin on one Ni, it has 4 O at 1.79 to 1.85 Å. At a charge of 0, with two unpaired electrons and 90% of the atoms' spin on one Ni and one Ti, it has 4 O at 2.01 to 2.03 Å. At a charge of +4, with two unpaired electrons and 74% of the atoms' spin on one Ni and one O, it has 4 O at 1.78 to 1.90 Å.", "The defect's own relaxation in DD-RSH-CAM gained 0.43 eV at +4, 0.11 eV at +3, 0.07 eV at +2, 0.05 eV at +1 and 0.84 eV at 0.", "At a charge of +1 the defect can capture a hole from the valence-band top, which frees 3.44 eV. The atoms then move, by 1.9 amu^½ Å in mass-weighted distance, and give 1.62 eV to phonons, so the emission peaks at 1.82 eV. Of that relaxation, 0.48 eV is the correction for the cell's size, mostly for the ions' polarisation beyond it. The motion and its forces are only those within the cell. By the forces that set off that motion, the phonons' mean energy is 64 meV, and so the Huang–Rhys factor is 25. That makes the band 0.76 eV wide at half its height in the cold, and 0.83 eV at 300 K. The two states' parabolas cross 0.51 eV up, which is the classical barrier to capture without light. Any error in DD-RSH-CAM's gap passes into these energies. Stiff modes rule the phonons' mean energy, so the Huang–Rhys factor is a lower bound. This isn't the light of a transition within Ni's own d or f shells, which wasn't calculated. This hybrid's light wasn't checked against measurement.", "Where Ni has a partly filled d or f shell, its levels are less sure, since its starting structures and spins come from semilocal functionals, and a hybrid too can misplace such a shell. No run was made at a negative charge, since the search stops where PBEsol shows no level of the defect's own for more electrons, so such a state isn't ruled out.", "The charge +1 is stable by only 0.09 eV, which is within this method's error, so it may not be stable at all.", "The functionals r²SCAN, HSE06 and DD-RSH-CAM agree that this defect can turn positive (a donor level), but not on its charges: in r²SCAN and DD-RSH-CAM it is stable at a charge of +4, +3, +2, +1 and 0; in HSE06 at +3, +2, +1 and 0. A level counts here however deep it is, and needn't dope the crystal. Further charges may be stable in each. Of the levels that can be compared, (+1/0) differs most: r²SCAN and DD-RSH-CAM put it 96% and 69% of the way up their gaps, and differ by 27% of the gap. Levels that aren't settled in HSE06 are left out of this comparison, and the functionals may differ more on those. These results aren't independent: each hybrid starts from r²SCAN's structures and spins and tries no other charge, and r²SCAN takes HSE06's band edges.", "Across a series of dopants between the atoms in this crystal, r²SCAN, HSE06 and DD-RSH-CAM mostly agree on the trend of the levels that all three give as values. Among 6 dopants, 28 pairs of those levels have the same charges and lie at least 5% of the gap apart in some functional, and all three put 23 of these pairs in the same order. That leaves out any level that one of them doesn't settle, on which they may agree less. On whether a dopant can turn positive, negative, both or neither anywhere in the gap, they agree for 5 of the 5 whose stable charges all three give."]}, "run_times": {"this_property": ["Our DFT code, r²SCAN DFPT permittivity and Born charges with their ground state (5 atoms, 128 k-points, further k-points of its own for the field's response): 5 s on 4 vCPUs (AMD EPYC).", "Our DFT code, RPA@r²SCAN dielectric matrix at one q-point with its ground state (5 atoms, 2×2×2 k-mesh, 585 empty bands, 150 eV screening cutoff): 3 s on 4 vCPUs (AMD EPYC).", "Our DFT code, DD-RSH-CAM single point (5 atoms, 128 k-points): 12 s on 16 vCPUs (AMD EPYC).", "Our DFT code, DD-RSH-CAM's screened stand-in single point with band energies (5 atoms, 128 k-points, bands at 2 k-points): 19 s on 16 vCPUs (AMD EPYC).", "Our DFT code, r²SCAN single point, 2 runs (5 atoms): 6 s (128 k-points) and 8 s (9×9×9 k-mesh) on 4 vCPUs (AMD EPYC).", "Our DFT code, HSE06 single point with band energies (5 atoms, 128 k-points, bands at 2 k-points): 14 s on 16 vCPUs (AMD EPYC).", "Our DFT code, r²SCAN single point with band energies (5 atoms, 250 k-points, bands at 4 k-points): 6 s on 4 vCPUs (AMD EPYC).", "Our DFT code, r²SCAN DFPT Γ-point phonons, permittivity and Born charges with their ground state (5 atoms, 128 k-points, further k-points of its own for the field's response): 19 s on 4 vCPUs (AMD EPYC).", "pydefect, finite-size charge corrections, 37 runs: 1 to 4 s each on 4 vCPUs, summing to 77 s.", "Its runs, timed or not, include those on the perfect crystal, and the semilocal search for the defect's structures."]}}